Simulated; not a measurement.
{"material": "amorphous SiO₂/largely crystalline HfO₂ with an oxide layer of 75% Dy and 25% Ge", "family": "dipole layers between amorphous silica and largely crystalline hafnia", "design": {"dopant": "Ge", "codopant": "Dy", "share": 75}, "added_cations_1e14_per_cm2": {"Dy": 5.44, "Ge": 1.81}, "method": "Learned potentials made this structure. NEP89 quenched the two films, and PET-MAD relaxed them, and then, with every mass set to 25 u, melted the middle of the stack at 5000 K, held it at 3200 K for 4.5 ps, cooled it to 1400 K in 9 ps and then to 100 K, and relaxed it. r²SCAN in our DFT code at 500 eV (PAW, Γ point, dipole correction) then relaxed it for up to 12 steps, towards 0.12 eV/Å. Atoms tagged 0 stayed where the potentials put them, and those tagged 2 moved as one body. The undoped stacks' and crystalline oxides' values were calculated beforehand in our DFT code, with the same PAW files. A threshold shift is the vacuum step of a blank, which is the same stack with a layer of HfO₂, less this stack's. The learned potential is poor for open 4f shells, so it melted Y in place of Dy, and only the DFT relaxation tells the two apart. There Dy is trivalent, with its 4f electrons held in the core, so their levels are left out of the gap.", "check_against_measurements": "This method missed its check: for six elements, differences between mean shifts were 0.32 V off, where 0.25 was allowed and predicting no change gives 0.44. That supports a large change's direction, and not its size. The other quantities are unchecked. Measured with Dy alone, in other stacks: about −0.25 V from a 1 nm cap, of which an unknown share reached the interface (Van Elshocht et al., Journal of Vacuum Science and Technology B 27, 209, 2009). No measured shift was compared for Ge.", "limits": "There is no silicon channel, gate metal or fixed charge, and the layer was put at the interface by hand. The potentials have no explicit long-range electrostatics. PET-MAD's energies favour large dipoles more than r²SCAN's do, so it probably exaggerates differences between layers. The slab's free faces can set its gap. The melt's height is fixed by an assumed volume for each oxide, which the added thickness mostly repeats.", "note": "This is one small glass. Its step scatters from glass to glass by 0.6 to 1.2 V, depending on the layer, so only the mean of many is a prediction. A state's shares are as our DFT code divides it among the atoms, and another division would give other shares.", "caution": "Some of these results are doubtful; see the notes after them.", "zero_of_the_shifts": "The blank only adds HfO₂ to HfO₂, which should shift nothing, yet its vacuum step lies 0.26 ± 0.05 V from that of the stack with no layer, for an unknown cause. So the zero of these shifts is unsure by about that much, and those from the blank were mostly more negative than the measured ones.", "threshold_shift_of_all_cells_V": {"mean": -0.312, "standard_error": 0.073, "cells": 125, "mean_from_the_stack_with_no_layer": -0.043}, "r2SCAN": {"vacuum_step_hafnia_less_silica_eV": -0.789, "slab_gap_eV": 4.239, "highest_filled_state_shares": {"Si": 0.01, "O": 0.95, "Hf": 0.02, "Dy": 0.01, "Ge": 0.01}, "lowest_empty_state_shares": {"Si": 0.03, "O": 0.62, "Hf": 0.12, "Dy": 0.11, "Ge": 0.11}, "threshold_shift_V": -1.233, "largest_force_left_eV_per_angstrom": 0.108, "dopants": {"Dy": {"effective_coordination_number": 5.24, "oxygen_bond_angstrom": 2.273, "share_of_its_oxygens_on_Si": 0.48, "share_of_its_oxygens_on_Hf": 0.69}, "Ge": {"effective_coordination_number": 3.94, "oxygen_bond_angstrom": 1.757, "share_of_its_oxygens_on_Si": 0.25, "share_of_its_oxygens_on_Hf": 0.62}}, "Si_O_Si_bridges": 40, "oxygens_on_one_Si": 16, "O_O_bonds": 0}, "structure_from_the_learned_potentials": {"cell_angstrom": [10.5, 10.5, 29.0], "elements": "Si O Si O Si O Si Si O O O Si O Si O O O Si O O O O Si O Si O O O O Si O O O O O O Si Si Si Si Si O O O O O Si O O O O O O O O O Si O O O Si Si O O O Si O Si O O Si Si O O Hf Hf O O Hf O Hf O O O O Hf Hf O Hf O Hf O O Hf O O O O O Hf O Hf O O O O Hf O O O O Hf O O Hf O O Hf Hf O O Hf O Hf Hf O Hf O O O Hf O O O Hf O O O O O O Hf Hf O Dy O O Dy O O O O O O Dy O Ge Dy Dy Dy Ge O O O O", "tags": "010100001111110111111101100110010010111010000111100000100001010011010010121221122121122112221112211121211111221211112211122212121221221222121222111111111111111111111", "positions_angstrom": [[3.743, 9.258, 7.128], [4.57, 5.9, 11.06], [0.996, 9.025, 6.287], [4.381, 0.909, 10.588], [5.669, 6.847, 7.294], [3.729, 0.395, 7.342], [1.188, 6.043, 5.967], [9.689, 3.949, 5.736], [8.561, 0.524, 13.005], [10.168, 9.078, 11.962], [0.51, 0.403, 14.168], [8.728, 1.266, 9.181], [1.368, 7.276, 9.986], [3.601, 4.744, 11.547], [6.398, 7.084, 8.72], [8.54, 4.681, 14.879], [5.355, 0.901, 16.332], [7.214, 10.32, 13.491], [0.336, 4.808, 9.817], [9.148, 10.454, 10.034], [9.737, 2.665, 13.815], [4.072, 4.293, 13.092], [3.985, 4.706, 6.089], [0.221, 1.167, 11.728], [5.167, 9.946, 17.066], [5.349, 4.508, 5.163], [6.988, 3.467, 6.997], [8.658, 2.565, 10.166], [4.209, 9.264, 12.0], [10.188, 5.199, 8.402], [9.614, 4.097, 7.363], [3.5, 1.225, 13.128], [8.946, 6.193, 8.686], [3.477, 3.138, 6.327], [2.1, 5.324, 11.695], [4.702, 2.614, 8.409], [7.502, 3.453, 10.908], [8.268, 3.372, 14.041], [4.682, 2.401, 10.032], [4.295, 1.884, 7.024], [10.04, 1.216, 13.2], [2.595, 9.152, 5.979], [4.532, 5.652, 7.339], [8.241, 4.316, 5.031], [0.747, 9.041, 7.898], [3.581, 3.437, 10.613], [0.892, 5.956, 10.851], [7.663, 7.278, 10.882], [10.199, 6.272, 11.882], [8.18, 1.117, 5.992], [0.695, 7.567, 5.62], [9.844, 1.242, 8.002], [0.072, 10.287, 5.799], [0.232, 5.026, 5.15], [1.384, 9.891, 10.161], [2.716, 5.594, 5.564], [6.854, 4.629, 5.845], [5.634, 1.477, 6.212], [7.288, 1.22, 8.403], [6.098, 2.72, 10.718], [9.772, 1.103, 6.35], [0.013, 10.272, 10.932], [5.046, 8.304, 6.792], [3.22, 8.6, 8.521], [7.319, 4.85, 10.114], [7.608, 6.324, 9.563], [6.85, 6.189, 6.355], [1.699, 8.646, 9.167], [0.929, 5.877, 7.578], [10.278, 2.436, 5.552], [4.369, 0.343, 12.138], [7.044, 1.832, 6.907], [0.282, 1.082, 16.737], [3.024, 3.054, 21.957], [7.781, 9.921, 19.674], [1.775, 6.546, 23.543], [5.878, 4.8, 23.967], [9.451, 4.837, 20.366], [3.103, 3.074, 19.776], [0.628, 4.797, 23.969], [1.776, 3.048, 23.543], [9.167, 10.094, 18.243], [8.273, 3.048, 21.957], [7.078, 4.791, 19.276], [2.877, 6.043, 15.213], [9.687, 8.296, 22.439], [7.025, 3.049, 23.544], [1.577, 3.072, 18.201], [2.574, 4.011, 16.601], [0.631, 8.297, 23.963], [4.438, 8.3, 22.439], [5.552, 10.05, 22.153], [4.331, 4.83, 20.305], [3.094, 6.454, 19.846], [3.827, 6.466, 17.934], [0.63, 1.299, 23.966], [8.272, 6.551, 21.956], [1.829, 4.711, 20.074], [7.011, 6.57, 16.51], [6.685, 7.854, 15.107], [3.071, 4.802, 23.915], [8.061, 6.546, 19.88], [0.301, 6.545, 22.153], [4.295, 1.324, 20.287], [1.827, 1.421, 20.022], [6.885, 8.105, 19.775], [3.092, 10.212, 19.841], [6.609, 9.808, 17.825], [0.303, 3.049, 22.153], [3.022, 10.048, 21.955], [1.297, 9.813, 18.872], [9.688, 4.796, 22.44], [2.503, 2.369, 15.491], [3.903, 9.799, 18.044], [8.964, 7.676, 12.444], [1.298, 6.939, 19.059], [8.322, 1.302, 23.915], [1.774, 10.047, 23.54], [10.49, 8.368, 18.443], [7.215, 1.498, 19.009], [9.379, 8.311, 20.257], [9.688, 1.299, 22.439], [5.88, 1.298, 23.968], [7.024, 6.549, 23.542], [8.148, 3.038, 19.832], [3.072, 8.299, 23.914], [0.324, 4.824, 18.786], [3.072, 1.3, 23.908], [3.823, 8.312, 20.337], [8.319, 4.8, 23.912], [4.438, 4.8, 22.44], [9.532, 3.108, 18.404], [8.323, 8.299, 23.915], [8.272, 10.05, 21.958], [0.296, 1.304, 18.733], [5.552, 3.049, 22.154], [3.023, 6.549, 21.956], [5.881, 8.301, 23.966], [9.324, 6.449, 18.267], [0.299, 10.048, 22.153], [0.459, 7.949, 16.569], [4.44, 1.299, 22.437], [7.026, 10.049, 23.544], [5.551, 6.551, 22.152], [7.643, 0.986, 16.743], [5.446, 6.736, 13.854], [5.886, 0.628, 12.986], [4.792, 2.13, 14.587], [2.595, 9.99, 15.687], [8.655, 7.47, 14.4], [7.724, 3.668, 12.496], [0.834, 5.063, 16.806], [5.021, 8.678, 16.007], [7.06, 8.795, 12.881], [5.478, 7.674, 11.631], [4.004, 3.581, 17.976], [1.52, 0.801, 15.534], [9.478, 6.193, 16.012], [5.553, 5.194, 17.712], [2.72, 8.006, 16.485], [4.301, 5.486, 14.386], [7.227, 2.381, 14.864], [7.328, 9.933, 15.08], [9.44, 1.313, 20.329], [4.747, 4.298, 15.638]]}, "structure_after_r2SCAN": {"cell_angstrom": [10.5, 10.5, 29.0], "elements": "Si O Si O Si O Si Si O O O Si O Si O O O Si O O O O Si O Si O O O O Si O O O O O O Si Si Si Si Si O O O O O Si O O O O O O O O O Si O O O Si Si O O O Si O Si O O Si Si O O Hf Hf O O Hf O Hf O O O O Hf Hf O Hf O Hf O O Hf O O O O O Hf O Hf O O O O Hf O O O O Hf O O Hf O O Hf Hf O O Hf O Hf Hf O Hf O O O Hf O O O Hf O O O O O O Hf Hf O Dy O O Dy O O O O O O Dy O Ge Dy Dy Dy Ge O O O O", "tags": "010100001111110111111101100110010010111010000111100000100001010011010010121221122121122112221112211121211111221211112211122212121221221222121222111111111111111111111", "positions_angstrom": [[3.743, 9.258, 7.128], [4.51, 6.101, 11.0], [0.996, 9.025, 6.287], [4.312, 0.985, 10.588], [5.669, 6.847, 7.294], [3.729, 0.395, 7.342], [1.188, 6.043, 5.967], [9.689, 3.949, 5.736], [8.594, 0.795, 12.859], [10.221, 9.202, 11.979], [0.542, 0.675, 14.044], [8.727, 1.29, 9.179], [1.355, 7.295, 9.97], [3.623, 4.886, 11.5], [6.398, 7.084, 8.72], [8.626, 4.946, 14.707], [5.443, 1.18, 16.193], [7.277, 10.536, 13.351], [0.328, 4.825, 9.826], [9.156, 10.482, 10.033], [9.812, 2.943, 13.578], [4.168, 4.478, 13.026], [3.985, 4.706, 6.089], [0.282, 1.301, 11.58], [5.233, 10.237, 16.939], [5.349, 4.508, 5.163], [6.988, 3.467, 6.997], [8.656, 2.612, 10.13], [4.218, 9.401, 12.095], [10.188, 5.199, 8.402], [9.614, 4.097, 7.363], [3.533, 1.425, 13.124], [8.946, 6.193, 8.686], [3.477, 3.138, 6.327], [2.094, 5.37, 11.695], [4.702, 2.614, 8.409], [7.482, 3.502, 10.84], [8.347, 3.618, 13.904], [4.674, 2.459, 10.032], [4.295, 1.884, 7.024], [10.088, 1.459, 13.042], [2.595, 9.152, 5.979], [4.532, 5.652, 7.339], [8.241, 4.316, 5.031], [0.747, 9.041, 7.898], [3.64, 3.576, 10.57], [0.879, 5.986, 10.852], [7.666, 7.26, 10.876], [10.202, 6.362, 11.873], [8.18, 1.117, 5.992], [0.695, 7.567, 5.62], [9.844, 1.242, 8.002], [0.072, 10.287, 5.799], [0.232, 5.026, 5.15], [1.409, 9.924, 10.131], [2.716, 5.594, 5.564], [6.854, 4.629, 5.845], [5.634, 1.477, 6.212], [7.288, 1.22, 8.403], [6.108, 2.7, 10.716], [9.772, 1.103, 6.35], [0.053, 10.351, 10.902], [5.046, 8.304, 6.792], [3.22, 8.6, 8.521], [7.219, 4.838, 9.973], [7.601, 6.327, 9.549], [6.85, 6.189, 6.355], [1.7, 8.659, 9.166], [0.929, 5.877, 7.578], [10.278, 2.436, 5.552], [4.37, 0.485, 12.163], [7.044, 1.832, 6.907], [0.33, 1.452, 16.572], [3.052, 3.432, 21.797], [7.85, 10.269, 19.542], [1.803, 6.924, 23.384], [5.907, 5.178, 23.808], [9.502, 5.208, 20.208], [3.128, 3.429, 19.631], [0.657, 5.175, 23.81], [1.804, 3.426, 23.384], [9.219, 10.462, 18.07], [8.302, 3.426, 21.798], [7.133, 5.145, 19.155], [2.976, 6.295, 15.085], [9.715, 8.674, 22.28], [7.054, 3.426, 23.384], [1.608, 3.432, 18.063], [2.607, 4.304, 16.45], [0.659, 8.675, 23.804], [4.466, 8.678, 22.279], [5.581, 10.428, 21.994], [4.38, 5.208, 20.122], [3.135, 6.833, 19.691], [3.901, 6.843, 17.797], [0.659, 1.677, 23.807], [8.301, 6.929, 21.797], [1.87, 5.093, 19.923], [7.042, 6.845, 16.418], [6.707, 8.111, 15.019], [3.1, 5.18, 23.756], [8.102, 6.908, 19.733], [0.329, 6.923, 21.994], [4.318, 1.699, 20.128], [1.847, 1.78, 19.868], [6.936, 8.472, 19.673], [3.122, 10.575, 19.685], [6.686, 10.091, 17.678], [0.332, 3.427, 21.994], [3.05, 10.426, 21.796], [1.341, 10.168, 18.701], [9.716, 5.174, 22.281], [2.577, 2.647, 15.37], [3.974, 10.154, 17.919], [8.979, 7.806, 12.378], [1.372, 7.319, 18.841], [8.351, 1.68, 23.755], [1.802, 10.425, 23.381], [10.525, 8.733, 18.254], [7.273, 1.851, 18.818], [9.426, 8.69, 20.082], [9.716, 1.677, 22.28], [5.908, 1.676, 23.809], [7.052, 6.927, 23.383], [8.188, 3.389, 19.668], [3.101, 8.676, 23.754], [0.375, 5.194, 18.64], [3.1, 1.678, 23.749], [3.853, 8.684, 20.19], [8.348, 5.178, 23.752], [4.466, 5.178, 22.28], [9.578, 3.478, 18.25], [8.351, 8.677, 23.756], [8.3, 10.428, 21.798], [0.332, 1.662, 18.572], [5.58, 3.427, 21.995], [3.051, 6.927, 21.797], [5.909, 8.679, 23.807], [9.373, 6.808, 18.121], [0.327, 10.426, 21.994], [0.464, 8.263, 16.39], [4.468, 1.676, 22.278], [7.054, 10.427, 23.385], [5.58, 6.929, 21.993], [7.75, 1.24, 16.598], [5.532, 6.961, 13.728], [5.915, 0.825, 12.912], [4.888, 2.4, 14.487], [2.601, 10.26, 15.597], [8.661, 7.712, 14.311], [7.716, 3.871, 12.389], [0.891, 5.404, 16.644], [5.058, 8.966, 15.889], [7.139, 9.035, 12.689], [5.493, 7.853, 11.55], [4.027, 3.902, 17.832], [1.574, 1.098, 15.388], [9.516, 6.468, 15.9], [5.561, 5.496, 17.648], [2.732, 8.262, 16.354], [4.405, 5.71, 14.286], [7.344, 2.625, 14.755], [7.399, 10.162, 14.938], [9.471, 1.671, 20.168], [4.872, 4.56, 15.544]]}, "notes_on_the_results": {"known_limit": "Where our DFT code holds a lanthanide's 4f shell in the core, it uses pslibrary's PAW files with an added f projector. That projector was set by agreement with VASP, so a repeat in VASP isn't wholly independent. "}, "run_times": ["melt and quench of 2 cells with the learned potential PET-MAD, 64 runs (165 atoms): 2,456 to 5,057 s each on 4 vCPUs (AMD EPYC, Intel Xeon).", "r²SCAN relaxation in our DFT code, 128 runs (165 atoms): 150 to 1,393 s each on 16 vCPUs (AMD EPYC, Intel Xeon).", "HSE06 single point in our DFT code, 3 runs (165 atoms): 461 to 1,679 s each on 16 vCPUs (AMD EPYC, Intel Xeon)."]}